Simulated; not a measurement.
{"film": "amorphous In–Zn oxide (In:Zn = 1:2)", "defect": "an oxygen vacancy", "series": "Oxygen vacancies in amorphous In–Zn oxide (In:Zn = 1:2), from site to site", "method": "Plane-wave PAW DFT in our DFT code, at the one k-point (¼, ¼, ¼) and at the film's own fixed lattice. r²SCAN found the structures, with the middle of a smooth cutoff at 330 eV in the searches and then at 540 eV. HSE06, DD-PBE0 and HISS are single points at those structures, at 510 eV. DD-PBE0 has 1/ε∞ = 0.249 of exact exchange, by the film's calculated ε∞, and HISS is a double range-separated hybrid. An even number of electrons was relaxed without spin, and then tested for a lower magnetic state in r²SCAN, but in the hybrids only at saddles with a narrow gap. \"HSE06, relaxed\" is no single point, but has each structure converged again in HSE06. At each charge DFT relaxed starting structures about the site, and for a full shell that stayed there a learned potential proposed more. The lowest form at the site was taken, which needn't be the lowest in the cell. Where hops were searched, it then settled, step by step, into any lower minimum that it reaches with its electrons kept, either over less than 0.2 eV or, if that minimum is no hop away, by a way no higher than its lowest hop. Values are for the settled form unless they say otherwise. A vacancy lies at that O site of the perfect film which is left over when all O are matched to those by the least movement, so it can move while trapped electrons stay on some of the same metals. An ionised one often settles at another site, and its main level then includes that move. Annealing, which wasn't done, would let an ionised one find lower sites and the glass close up further about it, and so raise its levels. A formation energy has the Fermi level at the conduction edge, counts O from ½O₂ and H from ½H₂ at rest, and has Kumagai and Oba's correction for a charge's images. A level (q/q′) is the Fermi level at which those charges tie. Levels are counted from the same method's conduction edge in the perfect cell, with its atoms at rest, so a negative one is in the gap and a positive one in the band. That edge is at Γ, from a 2×2×2 mesh. Electrons that spread over more than a quarter of the atoms are the band's, and give no value. Atoms' shares and charges, lengths and harmonic wavenumbers are r²SCAN's. A free energy adds the ideal gas and three modes for each atom that comes or goes, and no other change in the film's vibrations or edges. To see whether the glass itself had relaxed, each full shell's form was undone, with any missing O put back in the best of up to 25 holes. A form one hop away wasn't, and may include such a gain. It's the end of one of the lowest few hops, and others may end lower. In, Ga and Zn count as bonded to O within 2.65, 2.35 and 2.5 Å, and to H within 2.45, 2.2 and 2.25. A bond to O is broken or made if it passes that by 0.15 Å on both sides. Coordinates are in Å from the O, the vacant site, the H or the middle of two H.", "film's_making": "The film is modelled by 7 cubic, periodic and stoichiometric cells of 156 atoms, with no surface and no hydrogen of their own. A learned potential cooled each from a melt, at 10 K/ps from 1,900 to 700 K, at no pressure. 1 more of this film's cells was dropped for beginning to crystallise. r²SCAN relaxed the cells to zero pressure, though a cube keeps a shear stress of about 1 GPa, and aged them: it put a vacancy (neutral, and +2) or a proton at each O, or a hydride beside each metal atom, relaxed, undid that and relaxed again, and kept any form that was over 0.04 eV lower with no O–O or metal–metal bond. A wider search can still find lower ones. A sputtered or ALD film isn't made so, and its structure may differ.", "known_errors": "At 34 sites r²SCAN's search was repeated with twice the effort and another seed. Of their 60 forms, 49 kept their energy within 0.05 eV. Seven came out lower, by up to 0.4 eV (about 30% of r²SCAN's gap), and four higher, by up to 0.75. Forms in five compositions were relaxed again in cells eight times as large, in r²SCAN at the lower cutoff and with no new search. Some bare vacancies then gave their electrons to the band, and fell by 0.4 to 1.5 eV (30% of r²SCAN's gap or more), so the small cell can hold forms that a film wouldn't. They were all three neutral ones whose filled level lay within 0.3 eV of the conduction edge, three of 13 from there to 0.7, and seven of nine at +1 within 0.6, but none of 13 deeper forms. With electrons kept at the defect, 39 levels moved by 0.05 eV (root mean square; 4% of that gap), and 81 formation energies by 0.06, but 20 others, in which more than five atoms move over 0.5 Å, by 0.18 (15%). At the same structures, 16 r²SCAN levels differed in VASP by 0.04 eV, and 40 formation energies by 0.07 (root mean squares; 3 and 5% of the gap). From each method's conduction edge, 29 levels lay on average 0.57 eV higher in r²SCAN than in the RPA with G₀W₀'s edge, and 0.40 higher in HSE06 (19 and 14% of G₀W₀'s gap). DD-PBE0's and HISS's differed from the RPA's by 2 and 5% of it (root mean squares), though their gaps are 17% wider. Where the ionised vacancy barely stays at its site, how far it settles depends on the search. ", "lab_check": "We found no measured thermodynamic level or formation energy of this defect in an amorphous film, so those and their trends with composition are unchecked. In crystalline ZnO, each method makes the vacancy deep, with no stable +1 charge, as is observed. Its filled level's depth there was 32% (1.0 eV) less than its absorption peak's energy in HSE06, which misses our bar of 0.8 eV, and 9 to 11% less in DD-PBE0 and HISS. With no bar set, 53 neutral vacancies' filled levels in amorphous InGaZnO₄ were compared with the mean optical depths of states in two sorts of transistor, which were put down to vacancies only by comparison with DFT. On average HSE06's were 17 and 31% too shallow, DD-PBE0's 36 and 13% too deep, and HISS's within 15%. HSE06's gap of amorphous InGaZnO₄ is 21% under measured ones, and DD-PBE0's and HISS's are 8 to 9% over.", "cell": {"atoms": "In24 Zn48 O84", "side_Å": 12.44, "film's_density_g/cm³": 6.17}, "site": "cell 3, site 97 (In2Zn2), an O that was chosen at random, apart from its cell's others, but its defect then led to a lower form of the cell, in which it needn't be a typical one", "that_O_in_the_perfect_film": {"its_metals_(and_how_many_O_each_has)": "Zn at 1.96 Å (4 O), In at 2.12 Å (5 O), Zn at 2.21 Å (5 O), In at 2.26 Å (6 O)", "Bader_charge_e": -1.28, "electron's_potential_energy_over_the_mean_at_O_eV": 0.1, "atoms_within_3.5_Å_xyz": "O 0.00 0.00 0.00; Zn -0.35 -0.63 1.82; In -0.80 1.87 -0.59; Zn -1.23 -0.77 -1.66; In 2.23 -0.32 0.05; O 1.49 -1.51 1.74; O -2.40 0.76 -1.34; O -0.63 -2.62 -1.28; O 1.09 2.42 -1.56; O -0.30 2.98 1.12; O 2.22 -2.24 -0.92; O -1.41 0.77 2.87; O 2.79 1.55 1.00; O -0.34 0.12 -3.34; Zn 1.37 0.93 -2.95; O 2.83 0.36 -1.87"}, "cell's_gap_eV": {"r²SCAN": 0.95, "HSE06": 2.06, "DD-PBE0": 2.73, "HISS": 2.95, "HSE06, relaxed": 2.12}, "calculated_static_permittivity_in_the_correction": 14.1, "charges": [{"charge": "+2", "starting_structures": "22, of which 22 went to another place or bonding", "has_settled_at_another_O_site": {"its_metals_(and_how_many_O_each_has)": "Zn at 2.01 Å (4 O), Zn at 2.06 Å (4 O), In at 2.15 Å (5 O), In at 2.17 Å (6 O)", "Bader_charge_e": -1.29, "electron's_potential_energy_over_the_mean_at_O_eV": -0.08}, "from_the_chosen_site_Å": 5.33, "film's_change": {"furthest_move": "O by 2.57 Å", "move_over_0.5_Å": "7 O, 5 Zn and 2 In", "bonds_broken": "5 In–O and 5 Zn–O", "bonds_made": "4 In–O and 7 Zn–O"}, "atoms_within_3.5_Å_xyz": "O -1.75 -0.71 0.74; In -0.22 0.89 -2.18; In -0.80 -2.26 -0.39; Zn 2.49 -0.06 -0.24; Zn -0.90 -0.09 2.36; O -0.78 -1.14 -2.23; O 2.08 1.42 0.82; Zn -2.57 1.07 0.29; O 2.10 -1.62 -1.28; O 0.87 -0.87 2.77; O -2.44 0.93 -1.74; O 0.28 2.82 -1.60; Zn 1.60 0.96 2.67; Zn 1.33 3.05 0.01; O 0.67 -3.22 0.78", "formation_energy_eV": {"r²SCAN": 1.83, "HSE06": 1.97, "DD-PBE0": 2.59, "HISS": 3.05, "HSE06, relaxed": 2.01}, "of_which_the_images'_correction_in_r²SCAN_eV": 0.4}, {"charge": "+1", "starting_structures": "3, of which 2 gave electrons to the conduction band", "trapped_electrons": {"of_the_highest_filled_level": "In with 4 O has 15% (and gains 0.32 e), In with 4 O has 13% (and gains 0.30 e)", "closest_of_those_metals": "In–In at 2.86 Å, against 3.08 in the perfect film"}, "film's_change": {"furthest_move": "O by 1.61 Å", "move_over_0.5_Å": "3 O", "bonds_broken": "3 In–O", "bonds_made": "1 Zn–O"}, "trapped_electrons'_Kohn–Sham_level_eV": {"r²SCAN": -0.35, "HSE06": -0.92, "DD-PBE0": -1.56, "HISS": -1.48, "HSE06, relaxed": -0.77}, "formation_energy_eV": {"r²SCAN": 3.79, "HSE06": 3.75, "DD-PBE0": 4.07, "HISS": 4.59, "HSE06, relaxed": 3.76}, "of_which_the_images'_correction_in_r²SCAN_eV": 0.1}, {"charge": "0", "starting_structures": "35, of which 10 gave electrons to the conduction band", "trapped_electrons": {"of_the_highest_filled_level": "In with 3 O has 15% (and gains 0.58 e), In with 4 O has 13% (and gains 0.53 e)", "closest_of_those_metals": "In–In at 2.66 Å, against 3.08 in the perfect film"}, "film's_change": {"furthest_move": "O by 1.64 Å", "move_over_0.5_Å": "4 O", "bonds_broken": "4 In–O", "bonds_made": "2 In–O and 2 Zn–O"}, "atoms_within_3.5_Å_xyz": "Zn -0.66 -0.94 1.77; O -0.97 -1.92 0.15; Zn -1.55 -0.89 -1.33; O -2.15 0.56 -0.22; In -0.84 1.94 -0.86; O 1.38 -1.33 1.67; In 2.57 -0.38 0.13; O -0.56 0.50 -2.72; O -0.29 2.88 1.00; O 1.12 2.48 -1.54; O 2.10 -2.14 -0.96; Zn 1.33 0.90 -2.83; O -1.48 0.63 2.83; O 2.80 1.55 0.99; O 2.86 0.36 -1.83", "trapped_electrons'_Kohn–Sham_level_eV": {"r²SCAN": -0.63, "HSE06": -1.33, "DD-PBE0": -1.99, "HISS": -1.96, "HSE06, relaxed": -1.43}, "formation_energy_eV": {"r²SCAN": 3.37, "HSE06": 3.03, "DD-PBE0": 3.04, "HISS": 3.45, "HSE06, relaxed": 3.02}}], "level_(+2/0)_from_the_conduction_edge_eV": {"r²SCAN": 0.77, "HSE06": 0.53, "DD-PBE0": 0.23, "HISS": 0.2, "HSE06, relaxed": 0.5}, "stable_charge_at_the_conduction_edge,_before_any_hop": {"r²SCAN": "+2", "HSE06": "+2", "DD-PBE0": "+2", "HISS": "+2", "HSE06, relaxed": "+2"}, "those_methods_agree_on_it": true, "levels_with_every_charge_at_the_chosen_site_eV": {"(+1/0)": {"r²SCAN": -0.42, "HSE06": -0.72, "DD-PBE0": -1.03, "HISS": -1.13, "HSE06, relaxed": -0.74}}, "notes": ["Adding this defect and undoing it lowered the cell by 0.50 eV in r²SCAN, so the search began again from the lower cell, in which the chosen O may have moved, and all values are counted from that.", "At charge +2, the film doesn't go back once the defect is undone, but in r²SCAN stays 0.28 eV over where it began.", "At charge +1, in r²SCAN, the highest filled level lies over the conduction edge or within 0.6 eV of it, so in a larger cell the band may take its electrons."], "note_on_the_runs": "A run of rough relaxations has up to four, with the time of all and the steps of the longest.", "run_times": ["rough r²SCAN relaxations of a search, in our DFT code, 47 runs (155 to 156 atoms): 25 to 651 s each on 8 vCPUs (AMD EPYC).", "relaxations with a learned potential, and not DFT, 2 runs (155 atoms): 6 to 7 s each on one shared H100.", "r²SCAN relaxation and single point, in our DFT code, 6 runs (155 to 156 atoms): 125 to 263 s each on 8 vCPUs (AMD EPYC, Intel Xeon).", "rough r²SCAN relaxations of a search, in our DFT code, 10 runs (155 to 156 atoms): 100 to 2,084 s each on 4 vCPUs (AMD EPYC, Intel Xeon).", "single points in HSE06, DD-PBE0, HISS, with the search for lower states, in our DFT code, 4 runs (155 to 156 atoms): 35 to 126 s each on one H100.", "HSE06 relaxation and single point, in our DFT code, 4 runs (155 to 156 atoms): 19 to 53 s each on one H100.", "the molecule O₂ in each method, in our DFT code (2 atoms): 65 s on one H200.", "r²SCAN force constants by finite differences, in our DFT code (156 atoms): 145 s on 8 vCPUs (AMD EPYC).", "single points in r²SCAN, HSE06, DD-PBE0, HISS, with the search for lower states, in our DFT code (156 atoms): 104 s on one H100.", "single points in HSE06, with the search for lower states, in our DFT code (156 atoms): 34 s on one H100."]}